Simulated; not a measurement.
{"formula": "TlCuScF6", "space_group": "C2", "property": "orbital make-up of the electronic states", "method": {"name": "r²SCAN+U (U = 3 eV on Cu), with Löwdin's projections of the states", "program": "our DFT code", "known_error": "In our tests on eleven compounds of Cr to Ni, VASP's U, which acts on other orbitals than our DFT code's, gave the d states 1 to 9 points more of the valence edge, in one made the lowest empty state another band's, and moved the d states' centre up by up to 0.4 eV and the anion's p down by up to 0.6 in the five where those were compared, while another choice of orbitals often changes a share by 10 to 60% of itself."}, "notes": ["Our DFT code projects the states on free atoms' orbitals, made orthogonal by Löwdin's method, and our own script averages over energy, so counts and shares are approximate.", "A shell's centre is the mean energy of the middle 80% of its filled states, over all its element's atoms, and its marks are the means around their 10% and 90% points. Its count includes its share of the bonds, so a formally empty shell has one too.", "What a shell has below the lowest energy that is counted, as in the 2s bands of N, O and F, is left out, so its count can be short.", "Energies are from the valence-band top, and states are counted down to −12 eV, or −17 for Tl 6s. A shell may have gaps between its marks, so its centre is a mean and needn't be a level. Weight in a distant band can pull a mark far out, and the centre too.", "The U lowers the filled states of the shell that it acts on and raises the empty ones, so these figures depend on its size.", "The shares of the highest filled and the lowest empty state are means over any states that are degenerate with them. Those within 0.3 eV can differ, since a flatter band nearby can outweigh that state.", "The rest of the states lies in shells that aren't named, such as most elements' outer s, or in no orbital, as between the atoms. Most metals' empty p shells aren't projected on, so their neighbours' counts and shares take in part of that weight.", "The d shell of Sc is wide enough to take in part of the neighbours' states, so its weight in the filled states can be too high.", "These states are calculated without spin–orbit coupling, which would split Tl 6p.", "The remaining notes are on the crystal's structure and ground state.", "In our tests on five chlorides and bromides, the gap in r²SCAN with a U was up to 1.5 eV too narrow. We have tested no fluoride, whose gap may be several eV too narrow.", "r²SCAN+U can choose the wrong magnetic order, or give one to a crystal that really has none.", "Where Cu is beyond divalent, the gap and the moments can be false: r²SCAN with a U gave both to LaCuO₃, whose films are paramagnetic metals (Wang et al., arXiv:2504.07369, 2025)."], "caution": "The crystal's structure or ground state is in some doubt; see the notes after the results.", "structure": {"cell": {"a": 5.59, "b": 9.225, "c": 5.98, "beta": 91.75}, "sites": [["Tl", "2a", 0, 0, 0], ["Cu", "2b", 0, 0.3297, 0.5], ["Sc", "2b", 0, 0.6667, 0.5], ["F", "4c", 0.1195, 0.4883, 0.6811], ["F", "4c", 0.1681, 0.7997, 0.709], ["F", "4c", 0.1865, 0.1864, 0.6654]], "relaxed_in": "r²SCAN+U (U = 3 eV on Cu)", "starting_structure": "a calculated one from the Alexandria database"}, "values": {"filled_shells": {"Tl 6s": {"electrons_per_atom": 1.9, "centre_eV": -1.35, "lower_mark_eV": -4.2, "upper_mark_eV": -0.2}, "Tl 6p": {"electrons_per_atom": 0.3, "centre_eV": -3.07, "lower_mark_eV": -4.6, "upper_mark_eV": -1.6}, "Cu 3d": {"electrons_per_atom": 9.1, "centre_eV": -3.01, "lower_mark_eV": -5.3, "upper_mark_eV": -1.0}, "Sc 3d": {"electrons_per_atom": 1.0, "centre_eV": -3.53, "lower_mark_eV": -4.8, "upper_mark_eV": -2.1}, "F 2p": {"electrons_per_atom": 5.6, "centre_eV": -2.99, "lower_mark_eV": -4.6, "upper_mark_eV": -1.7}}, "shares_within_0.3_eV_of_the_valence_band_top_percent": {"Tl 6s": 45, "F 2p": 37, "Cu 3d": 14, "Sc 3d": 1, "Tl 6p": 1, "the rest": 2}, "shares_within_0.3_eV_of_the_conduction_band_bottom_percent": {"Cu 3d": 78, "F 2p": 17, "Sc 3d": 1, "Tl 6p": 1, "the rest": 3}, "shares_of_the_highest_filled_state_percent": {"Tl 6s": 50, "F 2p": 42, "Cu 3d": 6, "Sc 3d": 1, "the rest": 1}, "shares_of_the_lowest_empty_state_percent": {"Cu 3d": 79, "F 2p": 16, "Sc 3d": 1, "Tl 6p": 1, "the rest": 3}, "other_spins_edge_below_the_valence_band_top_eV": 0.03, "other_spins_edge_above_the_conduction_band_bottom_eV": 2.9, "top_and_bottom_have_opposite_spins": true}, "ground_state": {"method": "r²SCAN+U", "program": "our DFT code", "energy_above_hull_meV_per_atom": 52, "magnetic_order": "ferromagnetic", "kind_of_order_is_decided_in_this_method": false}, "notes_on_the_results": {"notes": ["The remaining notes are on the crystal's structure and ground state.", "The magnetic order is undecided, since the lowest states are too close to rank with confidence.", "The electrons with a U may settle in several states, and this is the lowest that a search found in this cell."]}, "run_times": {"this_property": ["Our DFT code, r²SCAN+U single point with density of states (9 atoms, 180 k-points, 1,440-point k-mesh for the density of states, spin-polarised): 80 s on 16 vCPUs (Intel Xeon)."]}}